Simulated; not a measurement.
{"material": "amorphous Ge₃₀As₂₁Te₂₇S₂₂", "family": "selector and phase-change alloys", "design": {"base": "Ge", "second": "Te", "second_percent": 27, "third": "As", "third_percent": 21, "fourth": "S", "fourth_percent": 22}, "nominal_atomic_percent": {"As": 21.0, "Ge": 30.0, "S": 22.0, "Te": 27.0}, "method": "One cell of this glass, which learned potentials quenched from the melt and DFT then relaxed. One cell's values scatter about the glass's. The melts were cooled under a load, which was chosen to bring six trial glasses near their measured densities. So fast a quench leaves more disorder than a real glass has, and the composition may really crystallise or unmix. VASP then calculated the cells in r²SCAN+rVV10 at one k-point, without spin. A cell counts as relaxed if no force is over 0.15 eV/Å. A learned potential proposes how the ions follow a strain or a field, and directions in which it slides are pinned. That can leave one cell's modulus a fifth too high. The moduli are Voigt's averages, an upper bound. Neighbours are counted within 0.4 Å of the sum of their covalent radii but not across four-membered rings, and their means are over the atoms. The mean bond length averages each kind of bond's median. The formation energy is from the elements' crystals and molecules, whose runs had their own cutoff and k-meshes, with no correction. The electrons' responses are plain r²SCAN's. The spectrum is of independent electrons on a finer mesh, with the empty bands raised by HSE06's shift. Tauc's line is fitted where α is 100,000 to 400,000 per cm. The index is at 1550 nm, from that spectrum alone. The index leaves out the defects' absorption, below the Tauc gap or under 0.25 eV in r²SCAN. A nearly gapless cell's index can be a fifth from the others'.", "check_against_measurements": {"summary": "Against measurements on chalcogenide films and glasses, this method's mean error, and its root-mean-square error in a change, were: density 3% low and 4% (32 cases, and 1 with no value); Young's modulus 14% low and 20% (32 cases); index 7% high and 11% (18 cases); dielectric constant κ 4% high and 24% (8 cases, and 2 with no value); Tauc gap 22% low and 29% (27 cases). Over amorphous materials of all sorts, they were 1% high and 2% for 50 bond lengths, and 1% high and 13% for 53 coordination numbers. Between like materials the Tauc gap did no better than predicting no change. There were too few cases to judge dielectric constant κ. No formation energy or thermal conductivity was compared.", "properties": {"density": {"bar": "met", "least_change_taken_as_resolved": "10%"}, "Young's modulus": {"bar": "missed, with an error in a change of 20%, against a bar of 13% and 44% for predicting no change", "least_change_taken_as_resolved": "22%"}, "refractive index": {"bar": "missed, with an error in a change of 11%, against a bar of 3.5% and 22% for predicting no change", "least_change_taken_as_resolved": "13%"}, "mean bond length": {"bar": "missed, with an error in a change of 2.7% among films, against a bar of 2% and 22% for predicting no change", "least_change_taken_as_resolved": "4%"}, "mean coordination number": {"bar": "missed, with an error in a change of 13% (15% among films), against a bar of 10% and 69% for predicting no change", "least_change_taken_as_resolved": "17%"}}, "failed": {"Tauc gap, between like materials": "an error in a change of 29%, against a bar of 9% and 24% for predicting no change"}}, "atoms_in_the_cell": {"As": 20, "Ge": 29, "S": 21, "Te": 26}, "density_g_per_cm3": 4.636, "youngs_modulus_gpa": 26.791, "mean_coordination": 2.833, "mean_bond_length_angstrom": 2.495, "formation_energy_ev_per_atom": -0.028, "static_dielectric_constant": 19.074, "refractive_index": 3.757, "tauc_gap_ev": 0.518, "bulk_modulus_gpa": 20.83, "shear_modulus_gpa": 10.419, "electronic_dielectric_constant": 12.183, "hse06_gap_between_levels_at_gamma_ev": 0.888, "failures": [], "structure_from_the_learned_potential": {"cubic_cell_side_angstrom": 13.918, "positions_angstrom": {"As": [[7.372, 13.313, 9.492], [8.96, 12.318, 11.129], [8.608, 13.291, 7.319], [1.348, 0.807, 0.836], [10.803, 11.521, 9.722], [4.786, 13.121, 12.452], [8.293, 1.39, 13.139], [1.181, 3.214, 1.462], [9.733, 0.715, 11.271], [1.963, 11.17, 1.093], [8.561, 11.007, 6.516], [4.034, 2.289, 5.893], [10.453, 6.842, 13.725], [5.148, 1.281, 11.077], [9.547, 9.803, 8.427], [0.092, 3.599, 7.069], [3.126, 0.445, 9.21], [1.615, 4.115, 8.902], [13.341, 8.191, 0.317], [11.314, 9.609, 11.255]], "Ge": [[8.412, 6.072, 8.44], [11.171, 6.436, 6.183], [3.614, 0.875, 13.798], [1.809, 8.817, 0.423], [8.4, 2.355, 4.466], [2.716, 10.102, 8.563], [6.204, 10.701, 7.207], [5.462, 4.298, 5.857], [4.252, 8.485, 5.359], [11.267, 1.482, 1.373], [0.741, 5.221, 13.801], [13.056, 8.708, 2.792], [8.603, 5.794, 12.425], [13.592, 1.311, 7.835], [12.352, 13.491, 2.747], [2.297, 6.166, 7.728], [2.006, 7.176, 11.161], [8.807, 8.495, 2.451], [13.14, 9.075, 9.733], [5.251, 8.814, 1.798], [6.814, 4.222, 7.959], [0.31, 1.081, 3.996], [3.518, 2.707, 8.25], [0.557, 7.649, 6.567], [2.665, 12.534, 7.564], [6.889, 0.391, 5.721], [11.423, 4.602, 13.28], [10.336, 2.976, 7.467], [9.166, 13.318, 3.074]], "S": [[13.291, 4.253, 12.203], [0.697, 10.692, 9.55], [10.857, 13.492, 4.507], [3.412, 2.344, 12.132], [3.88, 6.034, 5.98], [11.398, 1.168, 8.277], [5.593, 8.576, 7.217], [2.126, 9.333, 6.336], [13.81, 7.034, 10.4], [5.129, 3.888, 9.388], [9.755, 3.893, 11.948], [8.185, 2.417, 7.992], [2.091, 0.186, 2.883], [8.922, 1.566, 2.291], [2.543, 5.398, 12.32], [2.559, 9.059, 12.241], [6.791, 2.586, 12.039], [7.22, 12.789, 3.931], [3.377, 7.344, 9.372], [11.641, 3.707, 1.444], [6.757, 8.573, 3.475]], "Te": [[6.258, 5.29, 13.465], [10.281, 12.138, 1.038], [9.598, 6.051, 2.125], [10.759, 9.532, 3.915], [11.974, 8.959, 7.341], [4.592, 12.235, 5.759], [12.807, 10.621, 13.171], [11.884, 0.76, 12.751], [8.533, 9.915, 0.293], [8.048, 7.533, 10.512], [1.717, 3.33, 4.981], [10.752, 3.523, 4.986], [5.744, 11.262, 9.678], [6.911, 13.197, 0.012], [6.873, 4.449, 3.718], [0.376, 13.297, 6.178], [3.609, 3.771, 2.257], [4.465, 11.308, 1.825], [8.611, 7.273, 6.183], [0.723, 0.748, 10.128], [3.13, 7.382, 2.164], [10.903, 5.186, 8.753], [6.196, 8.12, 13.372], [0.099, 6.619, 4.089], [5.288, 1.612, 1.692], [0.579, 10.843, 3.303]]}}, "structure_relaxed_by_dft": {"cubic_cell_side_angstrom": 13.96, "positions_angstrom": {"As": [[7.443, 13.293, 9.572], [9.074, 12.361, 11.197], [8.623, 13.235, 7.375], [1.37, 0.729, 0.704], [10.921, 11.632, 9.744], [4.882, 13.162, 12.51], [8.409, 1.424, 13.158], [1.113, 3.097, 1.382], [9.826, 0.735, 11.245], [1.918, 11.242, 1.022], [8.647, 10.962, 6.566], [3.988, 2.297, 5.896], [10.454, 6.895, 13.792], [5.28, 1.238, 11.072], [9.663, 9.829, 8.527], [0.085, 3.653, 7.098], [3.152, 0.328, 9.254], [1.607, 4.064, 8.959], [13.324, 8.256, 0.326], [11.377, 9.687, 11.251]], "Ge": [[8.38, 6.079, 8.472], [11.272, 6.347, 6.234], [3.677, 0.913, 13.795], [1.777, 8.846, 0.439], [8.43, 2.312, 4.56], [2.766, 10.064, 8.481], [6.318, 10.584, 7.327], [5.489, 4.288, 5.899], [4.344, 8.415, 5.413], [11.176, 1.46, 1.248], [0.657, 5.258, 13.854], [13.053, 8.77, 2.81], [8.557, 5.867, 12.517], [13.62, 1.329, 7.795], [12.397, 13.624, 2.761], [2.303, 6.121, 7.757], [1.97, 7.196, 11.197], [8.794, 8.576, 2.474], [13.209, 9.09, 9.74], [5.222, 8.944, 1.893], [6.812, 4.206, 7.999], [0.314, 1.438, 3.71], [3.501, 2.632, 8.305], [0.582, 7.605, 6.544], [2.586, 12.566, 7.522], [6.836, 0.237, 5.776], [11.381, 4.639, 13.326], [10.353, 2.978, 7.501], [9.217, 13.36, 3.152]], "S": [[13.244, 4.346, 12.221], [0.781, 10.652, 9.563], [10.948, 13.585, 4.56], [3.502, 2.331, 12.062], [3.916, 6.017, 5.995], [11.431, 1.215, 8.374], [5.636, 8.471, 7.341], [2.167, 9.281, 6.241], [13.822, 7.04, 10.421], [5.125, 3.841, 9.429], [9.688, 3.956, 11.992], [8.203, 2.395, 7.962], [2.031, 0.195, 2.826], [8.868, 1.54, 2.372], [2.481, 5.411, 12.358], [2.554, 9.063, 12.292], [6.85, 2.575, 12.084], [7.304, 12.685, 3.999], [3.317, 7.429, 9.39], [11.628, 3.678, 1.398], [6.776, 8.707, 3.547]], "Te": [[6.256, 5.501, 13.736], [10.348, 12.155, 1.139], [9.592, 6.122, 2.155], [10.723, 9.547, 3.976], [12.024, 8.961, 7.371], [4.725, 12.172, 5.866], [12.888, 10.668, 13.185], [11.979, 0.73, 12.706], [8.578, 9.963, 0.274], [7.996, 7.554, 10.56], [1.764, 3.51, 5.024], [10.876, 3.472, 5.022], [5.957, 11.166, 9.81], [6.998, 13.314, 0.036], [6.903, 4.434, 3.773], [0.46, 13.516, 6.042], [3.536, 3.84, 2.13], [4.39, 11.432, 1.89], [8.713, 7.233, 6.202], [0.723, 0.739, 10.091], [3.091, 7.51, 2.282], [10.875, 5.22, 8.798], [6.182, 8.295, 13.465], [0.052, 6.597, 4.015], [5.299, 1.706, 1.694], [0.453, 11.008, 3.204]]}}, "run_times": ["melt and quench on a learned NEP in LAMMPS, and an anneal on PET-MAD-S 1.6, 6 runs (96 to 104 atoms): 810 to 995 s each on 4 vCPUs (Intel Xeon).", "r²SCAN+rVV10 relaxation in VASP, 6 runs (96 to 104 atoms): 503 to 1,821 s each on 16 vCPUs (AMD EPYC, Intel Xeon).", "r²SCAN response to a field in VASP, 3 runs (96 to 104 atoms): 1,148 to 4,193 s each on 16 vCPUs (AMD EPYC, Intel Xeon).", "r²SCAN+rVV10 force constants in VASP, 2 runs (96 atoms): 374 to 531 s each on 16 vCPUs (AMD EPYC, Intel Xeon).", "r²SCAN+rVV10 elastic constants in VASP, 6 runs (96 to 104 atoms): 793 to 1,221 s each on 16 vCPUs (AMD EPYC, Intel Xeon).", "HSE06 levels in VASP, 4 runs (96 to 104 atoms): 132 to 267 s each on 16 vCPUs (AMD EPYC, Intel Xeon).", "r²SCAN optical spectrum in VASP, 4 runs (96 to 104 atoms): 428 to 819 s each on 16 vCPUs (AMD EPYC, Intel Xeon).", "r²SCAN response to a field in VASP, with no result: 9,980 s on 16 vCPUs (AMD EPYC)."]}